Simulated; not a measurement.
{"material": "Si₀.₈₁₂₅Ge₀.₁₈₇₅/Ge on Si₀.₅Ge₀.₅(001)", "family": "junctions of silicon, germanium and tin", "design": {"substrate": "Si0.5Ge0.5", "face": "001", "first": "Si0.8125Ge0.1875", "second": "Ge"}, "junction": "Si₀.₈₁₂₅Ge₀.₁₈₇₅/Ge on Si₀.₅Ge₀.₅(001)", "substrate": "Si0.5Ge0.5", "face": "001", "method": "VASP. Each layer is strained to the substrate's lattice and relaxed in r²SCAN+rVV10. Its band edges are HSE06's, plus the shift that spin–orbit coupling gives the valence edge in r²SCAN. A superlattice of the two, relaxed in r²SCAN, lines them up. An alloy's conduction edge is the centre of its lowest unfolded valley. Its valence edge comes from the centre of its cell's three top levels, split again by the standard three-band formula, with its parents' calculated splitting under this strain and the cell's own strength of spin–orbit coupling.", "check_against_measurements": {"summary": "Against 19 measured junctions on (001), the barrier for holes missed by 0.10 eV on average, which passed narrowly. Most were measured by only one laboratory each, 17 have pure silicon as one side, and only three differ in tin, by up to 10%. The four barriers for electrons all join silicon to alloys with at most 35% germanium, so those in germanium-rich or tin alloys are unchecked, as are junctions of germanium with its tin alloys, the (110) face and the gaps.", "properties": {"barrier for holes": {"bar": "met", "least_change_taken_as_resolved": "0.2 eV"}, "barrier for electrons": {"bar": "missed, with only four measured junctions against the six needed, though those were 0.05 eV off on average", "least_change_taken_as_resolved": "0.2 eV"}}}, "limits": "The atoms are at rest and the interfaces abrupt. Each layer is taken as coherent and uniform, whether or not it could be grown so. This method's gaps are mostly too small, by up to about 0.3 eV in cubic III–V compounds, 0.5 in cubic II–VI ones and 0.9 in ZnO, so it can close a narrow gap that is really open. Against the centre of the top levels in cells of 256 atoms, in r²SCAN without spin–orbit coupling, an alloy's valence edge was mostly within 0.04 eV, but up to 0.12 too low in alloys of very unlike anions, whose highest, partly localised level lay up to 0.18 above it. The small cell also mixes the valleys, so the conduction edge can lie 0.3 eV above the cell's lowest level, and is then uncertain by about 0.1.", "definition": "A barrier is the step in energy that a carrier meets in passing from the first layer into the second, as the mean of the superlattice's two interfaces. For electrons it is the second layer's conduction edge less the first's, and for holes the first layer's valence edge less the second's.", "barriers_eV": {"HSE06": {"electrons": 0.53, "holes": -0.612}, "HSE06 with spin–orbit coupling": {"electrons": 0.53, "holes": -0.698}}, "alignment_as_calculated": "of type II, with electrons in the first layer and holes in the second, whose edges lie 0.15 eV apart (within the method's error of touching)", "first_layer": {"material": "Si0.8125Ge0.1875", "cell": "one special quasirandom structure of 32 atoms", "unstrained_a_by_Vegards_law_A": 5.473, "mean_strain_in_plane_percent": 1.24, "strain_along_growth_axis_percent": -1.11, "mean_tensile_stress_in_plane_GPa": 2.3, "mean_bond_lengths_A": {"Ge–Ge": 2.445, "Si–Ge": 2.401, "Si–Si": 2.368}, "band_gap_eV": {"HSE06": 0.859, "HSE06 with spin–orbit coupling": 0.849}, "HSE06_valleys_above_conduction_edge_eV": {"Δ": [0.23, 0.23, 0.0], "X": [0.32, 0.31, 0.14], "L": [0.91, 0.89, 0.89, 0.91], "Γ": [2.19]}, "splitting_of_top_two_valence_bands_from_its_parents_under_this_strain_eV": 0.136, "small_cells_own_highest_level_above_the_valence_edge_eV": 0.003, "structure_before_relaxing": {"cell_A": [[7.836, 0.0, 0.0], [0.0, 7.836, 0.0], [0.0, 0.0, 10.82]], "symbols": ["Si", "Si", "Si", "Si", "Si", "Si", "Ge", "Si", "Si", "Ge", "Si", "Si", "Si", "Si", "Si", "Si", "Si", "Ge", "Ge", "Si", "Si", "Si", "Si", "Ge", "Si", "Si", "Si", "Si", "Si", "Si", "Si", "Ge"], "positions_A": [[0.0, 0.0, 0.676], [1.959, 0.0, 2.029], [1.959, 1.959, 3.381], [0.0, 1.959, 4.734], [0.0, 0.0, 6.086], [1.959, 0.0, 7.439], [1.959, 1.959, 8.791], [0.0, 1.959, 10.143], [0.0, 3.918, 0.676], [1.959, 3.918, 2.029], [1.959, 5.877, 3.381], [0.0, 5.877, 4.734], [0.0, 3.918, 6.086], [1.959, 3.918, 7.439], [1.959, 5.877, 8.791], [0.0, 5.877, 10.143], [3.918, 0.0, 0.676], [5.877, 0.0, 2.029], [5.877, 1.959, 3.381], [3.918, 1.959, 4.734], [3.918, 0.0, 6.086], [5.877, 0.0, 7.439], [5.877, 1.959, 8.791], [3.918, 1.959, 10.143], [3.918, 3.918, 0.676], [5.877, 3.918, 2.029], [5.877, 5.877, 3.381], [3.918, 5.877, 4.734], [3.918, 3.918, 6.086], [5.877, 3.918, 7.439], [5.877, 5.877, 8.791], [3.918, 5.877, 10.143]]}, "structure_after_relaxing": {"cell_A": [[7.836, 0.0, 0.0], [0.0, 7.836, 0.0], [0.0, 0.0, 10.824]], "symbols": ["Si", "Si", "Si", "Si", "Si", "Si", "Ge", "Si", "Si", "Ge", "Si", "Si", "Si", "Si", "Si", "Si", "Si", "Ge", "Ge", "Si", "Si", "Si", "Si", "Ge", "Si", "Si", "Si", "Si", "Si", "Si", "Si", "Ge"], "positions_A": [[0.023, -0.006, 0.656], [1.952, -0.001, 2.04], [1.956, 1.935, 3.408], [0.025, 1.958, 4.765], [-0.003, -0.008, 6.083], [1.952, -0.028, 7.417], [1.933, 1.963, 8.77], [-0.025, 1.959, 10.158], [-0.025, 3.926, 0.656], [1.951, 3.918, 2.04], [1.956, 5.9, 3.406], [-0.003, 5.877, 4.739], [0.005, 3.925, 6.083], [1.952, 3.946, 7.417], [1.934, 5.873, 8.77], [0.003, 5.878, 10.131], [3.894, -0.008, 0.697], [5.884, -0.029, 2.024], [5.88, 1.985, 3.409], [3.893, 1.958, 4.767], [3.922, -0.008, 6.095], [5.885, -0.001, 7.432], [5.903, 1.955, 8.771], [3.945, 1.959, 10.161], [3.941, 3.927, 0.697], [5.883, 3.947, 2.025], [5.881, 5.853, 3.407], [3.921, 5.877, 4.74], [3.914, 3.925, 6.095], [5.886, 3.918, 7.432], [5.902, 5.881, 8.77], [3.915, 5.878, 10.132]]}}, "second_layer": {"material": "Ge", "cell": "four atoms", "unstrained_a_by_Vegards_law_A": 5.65, "mean_strain_in_plane_percent": -1.93, "strain_along_growth_axis_percent": 1.45, "mean_tensile_stress_in_plane_GPa": -3.0, "mean_bond_lengths_A": {"Ge–Ge": 2.427}, "band_gap_eV": {"HSE06": 0.778, "HSE06 with spin–orbit coupling": 0.681}, "HSE06_valleys_above_conduction_edge_eV": {"L": [0.0, 0.0, 0.0, 0.0], "Δ": [0.03, 0.03, 0.36], "X": [0.25, 0.25, 0.54], "Γ": [0.27]}, "r2SCAN_splitting_of_top_two_valence_bands_eV": 0.123, "structure_before_relaxing": {"cell_A": [[3.918, 0.0, 0.0], [0.0, 3.918, 0.0], [0.0, 0.0, 5.754]], "symbols": ["Ge", "Ge", "Ge", "Ge"], "positions_A": [[0.0, 0.0, 0.719], [1.959, 0.0, 2.158], [1.959, 1.959, 3.597], [0.0, 1.959, 5.035]]}, "structure_after_relaxing": {"cell_A": [[3.918, 0.0, 0.0], [0.0, 3.918, 0.0], [0.0, 0.0, 5.732]], "symbols": ["Ge", "Ge", "Ge", "Ge"], "positions_A": [[0.0, -0.0, 0.716], [1.959, 0.0, 2.149], [1.959, 1.959, 3.582], [-0.0, 1.959, 5.015]]}}, "superlattice_before_relaxing": {"cell_A": [[7.836, 0.0, 0.0], [0.0, 7.836, 0.0], [0.0, 0.0, 33.433]], "symbols": ["Si", "Si", "Si", "Si", "Si", "Si", "Ge", "Si", "Si", "Ge", "Si", "Si", "Si", "Si", "Si", "Si", "Si", "Ge", "Ge", "Si", "Si", "Si", "Si", "Ge", "Si", "Si", "Si", "Si", "Si", "Si", "Si", "Ge", "Si", "Si", "Si", "Si", "Si", "Ge", "Si", "Si", "Si", "Ge", "Ge", "Si", "Si", "Si", "Si", "Si", "Ge", "Ge", "Ge", "Ge", "Ge", "Ge", "Ge", "Ge", "Ge", "Ge", "Ge", "Ge", "Ge", "Ge", "Ge", "Ge", "Ge", "Ge", "Ge", "Ge", "Ge", "Ge", "Ge", "Ge", "Ge", "Ge", "Ge", "Ge", "Ge", "Ge", "Ge", "Ge", "Ge", "Ge", "Ge", "Ge", "Ge", "Ge", "Ge", "Ge", "Ge", "Ge", "Ge", "Ge", "Ge", "Ge", "Ge", "Ge"], "positions_A": [[0.023, 7.83, 0.656], [1.952, 7.836, 2.04], [1.956, 1.935, 3.408], [0.025, 1.958, 4.765], [7.833, 7.828, 6.083], [1.952, 7.808, 7.417], [1.933, 1.963, 8.77], [7.811, 1.959, 10.158], [7.811, 3.926, 0.656], [1.951, 3.918, 2.04], [1.956, 5.9, 3.406], [7.834, 5.877, 4.739], [0.005, 3.925, 6.083], [1.952, 3.946, 7.417], [1.934, 5.873, 8.77], [0.003, 5.878, 10.131], [3.894, 7.829, 0.697], [5.884, 7.807, 2.024], [5.88, 1.985, 3.409], [3.893, 1.958, 4.767], [3.922, 7.828, 6.095], [5.885, 7.836, 7.432], [5.903, 1.955, 8.771], [3.945, 1.959, 10.161], [3.941, 3.927, 0.697], [5.883, 3.947, 2.025], [5.881, 5.853, 3.407], [3.921, 5.877, 4.74], [3.914, 3.925, 6.095], [5.886, 3.918, 7.432], [5.902, 5.881, 8.77], [3.915, 5.878, 10.132], [0.023, 7.83, 11.48], [1.952, 7.836, 12.864], [1.956, 1.935, 14.232], [0.025, 1.958, 15.59], [7.811, 3.926, 11.481], [1.951, 3.918, 12.864], [1.956, 5.9, 14.231], [7.834, 5.877, 15.563], [3.894, 7.829, 11.521], [5.884, 7.807, 12.848], [5.88, 1.985, 14.233], [3.893, 1.958, 15.592], [3.941, 3.927, 11.521], [5.883, 3.947, 12.849], [5.881, 5.853, 14.231], [3.921, 5.877, 15.565], [0.0, 0.0, 16.953], [1.959, 0.0, 18.386], [1.959, 1.959, 19.819], [0.0, 1.959, 21.252], [0.0, 0.0, 22.685], [1.959, 0.0, 24.118], [1.959, 1.959, 25.551], [0.0, 1.959, 26.984], [0.0, 0.0, 28.417], [1.959, 0.0, 29.85], [1.959, 1.959, 31.283], [0.0, 1.959, 32.716], [0.0, 3.918, 16.953], [1.959, 3.918, 18.386], [1.959, 5.877, 19.819], [0.0, 5.877, 21.252], [0.0, 3.918, 22.685], [1.959, 3.918, 24.118], [1.959, 5.877, 25.551], [0.0, 5.877, 26.984], [0.0, 3.918, 28.417], [1.959, 3.918, 29.85], [1.959, 5.877, 31.283], [0.0, 5.877, 32.716], [3.918, 0.0, 16.953], [5.877, 0.0, 18.386], [5.877, 1.959, 19.819], [3.918, 1.959, 21.252], [3.918, 0.0, 22.685], [5.877, 0.0, 24.118], [5.877, 1.959, 25.551], [3.918, 1.959, 26.984], [3.918, 0.0, 28.417], [5.877, 0.0, 29.85], [5.877, 1.959, 31.283], [3.918, 1.959, 32.716], [3.918, 3.918, 16.953], [5.877, 3.918, 18.386], [5.877, 5.877, 19.819], [3.918, 5.877, 21.252], [3.918, 3.918, 22.685], [5.877, 3.918, 24.118], [5.877, 5.877, 25.551], [3.918, 5.877, 26.984], [3.918, 3.918, 28.417], [5.877, 3.918, 29.85], [5.877, 5.877, 31.283], [3.918, 5.877, 32.716]]}, "superlattice_after_relaxing": {"cell_A": [[7.836, 0.0, 0.0], [0.0, 7.836, 0.0], [0.0, 0.0, 33.433]], "symbols": ["Si", "Si", "Si", "Si", "Si", "Si", "Ge", "Si", "Si", "Ge", "Si", "Si", "Si", "Si", "Si", "Si", "Si", "Ge", "Ge", "Si", "Si", "Si", "Si", "Ge", "Si", "Si", "Si", "Si", "Si", "Si", "Si", "Ge", "Si", "Si", "Si", "Si", "Si", "Ge", "Si", "Si", "Si", "Ge", "Ge", "Si", "Si", "Si", "Si", "Si", "Ge", "Ge", "Ge", "Ge", "Ge", "Ge", "Ge", "Ge", "Ge", "Ge", "Ge", "Ge", "Ge", "Ge", "Ge", "Ge", "Ge", "Ge", "Ge", "Ge", "Ge", "Ge", "Ge", "Ge", "Ge", "Ge", "Ge", "Ge", "Ge", "Ge", "Ge", "Ge", "Ge", "Ge", "Ge", "Ge", "Ge", "Ge", "Ge", "Ge", "Ge", "Ge", "Ge", "Ge", "Ge", "Ge", "Ge", "Ge"], "positions_A": [[0.03, 7.833, 0.68], [1.961, 7.836, 2.046], [1.96, 1.935, 3.412], [0.025, 1.958, 4.762], [7.832, 7.828, 6.079], [1.951, 7.807, 7.413], [1.932, 1.963, 8.765], [7.811, 1.959, 10.152], [7.817, 3.923, 0.68], [1.961, 3.918, 2.046], [1.96, 5.901, 3.41], [7.832, 5.877, 4.733], [0.004, 3.926, 6.079], [1.951, 3.947, 7.412], [1.933, 5.874, 8.765], [0.002, 5.878, 10.125], [3.888, 7.833, 0.679], [5.875, 7.812, 2.018], [5.876, 1.985, 3.41], [3.894, 1.958, 4.772], [3.923, 7.828, 6.095], [5.886, 7.836, 7.429], [5.903, 1.955, 8.767], [3.945, 1.959, 10.156], [3.937, 3.923, 0.68], [5.875, 3.942, 2.02], [5.876, 5.854, 3.399], [3.923, 5.877, 4.743], [3.915, 3.925, 6.095], [5.886, 3.919, 7.429], [5.902, 5.881, 8.765], [3.914, 5.878, 10.127], [0.023, 7.829, 11.473], [1.95, 7.835, 12.857], [1.953, 1.935, 14.222], [0.026, 1.958, 15.578], [7.811, 3.926, 11.474], [1.95, 3.918, 12.858], [1.953, 5.901, 14.222], [7.839, 5.876, 15.559], [3.894, 7.828, 11.517], [5.885, 7.804, 12.844], [5.883, 1.985, 14.224], [3.892, 1.958, 15.567], [3.942, 3.927, 11.517], [5.885, 3.949, 12.845], [5.883, 5.853, 14.233], [3.915, 5.876, 15.548], [-0.0, -0.004, 16.945], [1.96, -0.006, 18.383], [1.96, 1.957, 19.815], [-0.0, 1.959, 21.249], [-0.001, 0.0, 22.685], [1.959, 0.0, 24.12], [1.959, 1.959, 25.555], [-0.0, 1.959, 26.99], [0.001, 0.001, 28.426], [1.959, 0.002, 29.864], [1.96, 1.965, 31.298], [0.001, 1.96, 32.739], [0.011, 3.921, 16.945], [1.96, 3.923, 18.392], [1.96, 5.878, 19.823], [-0.002, 5.877, 21.251], [-0.0, 3.917, 22.685], [1.959, 3.918, 24.12], [1.959, 5.877, 25.555], [-0.0, 5.877, 26.991], [-0.002, 3.918, 28.426], [1.959, 3.916, 29.855], [1.96, 5.872, 31.288], [0.006, 5.878, 32.732], [3.918, -0.004, 16.938], [5.876, -0.0, 18.381], [5.876, 1.96, 19.813], [3.918, 1.959, 21.25], [3.919, 0.0, 22.686], [5.877, 0.0, 24.121], [5.877, 1.959, 25.556], [3.919, 1.959, 26.99], [3.917, 0.001, 28.426], [5.877, 0.001, 29.859], [5.876, 1.954, 31.299], [3.918, 1.96, 32.74], [3.907, 3.921, 16.938], [5.876, 3.918, 18.373], [5.876, 5.875, 19.813], [3.92, 5.877, 21.252], [3.919, 3.917, 22.686], [5.877, 3.918, 24.121], [5.877, 5.877, 25.556], [3.918, 5.877, 26.99], [3.92, 3.918, 28.426], [5.877, 3.918, 29.867], [5.876, 5.883, 31.298], [3.912, 5.878, 32.732]]}, "run_times": ["r²SCAN+rVV10 relaxation of a strained layer in VASP, 2 runs (4 to 32 atoms): 169 to 902 s each on 16 vCPUs (AMD EPYC, Intel Xeon).", "r²SCAN and HSE06 levels of a strained layer in VASP, 2 runs (4 to 32 atoms): 235 to 937 s each on 16 vCPUs (AMD EPYC).", "r²SCAN levels of a strained layer, without and with spin–orbit coupling, in VASP, 2 runs (4 to 32 atoms): 37 to 317 s each on 16 vCPUs (AMD EPYC, Intel Xeon).", "r²SCAN relaxation of the superlattice in VASP (96 atoms): 819 s on 60 vCPUs (AMD EPYC)."]}